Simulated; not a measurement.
{"formula": "TiSnO3", "space_group": "I4/m", "property": "point defect", "of": {"defect": "O vacancy", "site": ["O", "8h", 0.0541, 0.7581, 0]}, "method": {"name": "DD-RSH-CAM supercell at one k-point, with the atoms held where r²SCAN+rVV10 left them after a search in PBEsol, and corrected for its size", "program": "Our DFT code for the hybrid's energies, with VASP 6.6.1 for the search and the defect's orbitals, our DFT code for the band gap and the permittivities, and pydefect 0.10.1 for the correction", "known_error": "Seven anion vacancies' levels were 0.2 eV from measured ones on average. Those checks against measurement, and any on this hybrid's levels in the notes, took its energies from VASP, and weren't repeated with our DFT code's, which are used here."}, "notes": ["The remaining notes are on the crystal's structure and ground state.", "The gap in r²SCAN+rVV10 is typically 20 to 30% too narrow, by our tests."], "caution": "Some of these results are doubtful; see the notes after them.", "structure": {"cell": {"a": 12.272, "c": 3.739}, "sites": [["Ti", "8h", 0.0366, 0.3563, 0], ["Sn", "8h", 0.3261, 0.3611, 0], ["O", "8h", 0.0541, 0.7581, 0], ["O", "8h", 0.1055, 0.5233, 0], ["O", "8h", 0.1697, 0.2898, 0]], "relaxed_in": "r²SCAN+rVV10", "starting_structure": "a guess, made by putting other elements into another crystal's structure, and relaxing or resizing it with learned potentials"}, "values": {"host_band_gap_eV": 2.76, "stable_charges": [2, 1, 0], "further_charges_may_be_stable": true, "transition_levels": [{"charges": "+2/+1", "above_valence_band_eV": 1.57, "below_conduction_band_eV": 1.19}, {"charges": "+1/0", "above_valence_band_eV": 2.62, "below_conduction_band_eV": 0.14}]}, "ground_state": {"method": "r²SCAN+rVV10", "program": "our DFT code", "energy_above_hull_meV_per_atom": 55, "magnetic_order": "none"}, "notes_on_the_results": {"notes": ["By its imaginary polar vibration the perfect crystal would distort at 0 K, and these numbers are for the undistorted form.", "Charges from +2 to 0 were calculated, in a supercell of 60 atoms whose images lie 10.3 Å apart. There, at one mean-value k-point, away from Γ, VASP relaxed seven defect structures with PBEsol, and then, with r²SCAN+rVV10, the best at each charge that the defect held. A relaxation stops, often at its first step in the second functional, once it is predicted to gain under 4 meV more in the first or 8 meV in the second, and that gain is counted. One that runs out of steps may have up to 50 meV left. The size correction (after Kumagai and Oba) uses a static permittivity taken as 28 to over 200 by axis. In our DFT code's perturbation theory with r²SCAN a polar vibration is imaginary, at 48i cm⁻¹, so the crystal has no static permittivity of its own, and that vibration is taken as real and very soft. Of three sites it is on the one that is lowest at a charge of +2, by 0.42 and 1.58 eV in PBEsol. Its other charges were started only there, and on another site its levels may differ.", "VASP then ran DD-RSH-CAM on four of the defect's structures and on the perfect cell, with the atoms held. Those are the states that were stable in r²SCAN or might become so, and the hybrid hasn't tested any other charge. The valence-band top is the perfect cell's highest level, moved by r²SCAN's step from its k-point to the true top, and the gap of 2.8 eV is DD-RSH-CAM's by our DFT code. These values leave out spin–orbit coupling, which hardly changes the ground state's gap. DD-RSH-CAM's share of exact exchange falls from 100% at short range to 17% at long range, which is the inverse of the crystal's electronic permittivity, and is half way between at 0.4 Å. Where a band edge is made of d levels whose shell isn't full, DD-RSH-CAM's gap can be far too wide: by 1 to 3 eV in the monoxides from MnO to NiO (Liu et al., 2020, J. Phys.: Condens. Matter 32, 015502). In our tests it is 0.7 eV too wide in TiO₂, whose shell is empty, and in LiCoO₂, whose cobalt has no moment, it is 6.5 eV where HSE06 gives 4.2. Our DFT code then ran each of VASP's DD-RSH-CAM supercells again, with its own PAW files, starting from VASP's spins, and sought no other spin. The hybrid's energies and forces, the potentials for its size corrections and the perfect cell's levels are all our DFT code's. VASP's runs give only the shapes and heights of the defect's orbitals, which decide whether a state counts, and the atoms' shares of the spin.", "As the Fermi level rises through the gap, the defect's charge goes from +2 to +1, then 0. (+2/+1) lies 1.57 eV above the valence-band top and 1.19 eV below the conduction-band bottom. (+1/0) lies 2.62 eV above the valence-band top and 0.14 eV below the conduction-band bottom. No negative state was found to be stable in the gap.", "Counting from the valence-band top, the study from r²SCAN+rVV10's energies, in HSE06's gap of 2.2 eV, has (+2/+1) at 1.60 eV; (+1/0) at 1.81 eV. That puts (+2/+1) 0.56 eV and (+1/0) 0.34 eV below HSE06's conduction-band bottom.", "At a charge of +2, its nearest Ti (at first 1.79 Å away) moves about 0.35 Å outwards. At a charge of +1, with one unpaired electron and 92% of the atoms' spin on one Ti, its nearest Ti (at first 1.79 Å away) moves about 0.35 Å outwards. At a charge of 0, its nearest Ti (at first 1.79 Å away) moves about 0.1 Å outwards.", "At a charge of +2, DD-RSH-CAM leaves a force of 1.2 eV/Å, net of any in the perfect cell, on an atom, so that state might gain up to some tenths of an eV by relaxing.", "No run was made at a negative charge, since the search stops where PBEsol shows no level of the defect's own for more electrons, so such a state isn't ruled out.", "The remaining notes are on the crystal's structure and ground state.", "Another structure of this formula, one from the Materials Project in space group R-3, lies 28 meV per atom below the crystal."]}, "run_times": {"this_property": ["Our DFT code, r²SCAN DFPT permittivity and Born charges with their ground state (20 atoms, 81 k-points, further k-points of its own for the field's response): 31 s on 16 vCPUs (AMD EPYC).", "Our DFT code, RPA@r²SCAN dielectric matrix at one q-point with its ground state (20 atoms, 3 k-points, 1,174 empty bands, 150 eV screening cutoff): 21 s on 16 vCPUs (AMD EPYC).", "Our DFT code, DD-RSH-CAM single point (20 atoms, 81 k-points): 2.1 min on 16 vCPUs (Intel Xeon).", "Our DFT code, DD-RSH-CAM's screened stand-in single point with band energies (20 atoms, 81 k-points, bands at 3 k-points): 5.6 min on 16 vCPUs (Intel Xeon).", "Our DFT code, r²SCAN single point, 2 runs (20 atoms): 15 s (48 k-points) and 26 s (135 k-points) on 4 vCPUs (AMD EPYC).", "Our DFT code, r²SCAN single point with band energies (20 atoms, 48 k-points, bands at 36 k-points): 6 s on 16 vCPUs (AMD EPYC).", "Our DFT code, r²SCAN single point with band energies (20 atoms, 48 k-points, bands at 8 k-points): 11 s on 4 vCPUs (AMD EPYC).", "Our DFT code, HSE06 single point with band energies (20 atoms, 81 k-points, bands at 3 k-points): 2.7 min on 16 vCPUs (AMD EPYC).", "Our DFT code, r²SCAN single point with band energies (20 atoms, 81 k-points, bands at 4 k-points): 14 s on 4 vCPUs (AMD EPYC).", "Our DFT code, r²SCAN DFPT Γ-point phonons, permittivity and Born charges with their ground state (20 atoms, 81 k-points, further k-points of its own for the field's response): 72 s on 16 vCPUs (AMD EPYC).", "pydefect, finite-size charge corrections, 17 runs: 2 to 4 s each on 4 vCPUs, summing to 46 s.", "Our DFT code, DD-RSH-CAM single point of a supercell, 5 runs (1 k-point): from 2.9 min (59 atoms) to 17 min (59 atoms, spin-polarised) on 4 vCPUs (Intel Xeon), summing to 39 min.", "Its runs, timed or not, include those on the perfect crystal, and the semilocal search for the defect's structures."]}}